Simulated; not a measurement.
{"step": "IrCl(CO)3* → IrCl(CO)2* + CO*", "covered_by": "Cl*, 12 in the cell, or 7.6 a nm²", "face": "IrSi(011)", "about": "Part of a network of reactions for the thermal atomic layer deposition of IrSi on itself. The slab was cut from the crystal at rev-vdW-DF2's lattice (a = 5.556, b = 3.295, c = 6.265 Å), and is 7.4 Å thick, with its lowest 50% of atoms held and Si outermost. In rev-vdW-DF2 it had the lowest surface energy, by only 1 to 3%, of 38 endings of 9 low-index faces that aren't polar, each in its smallest cell, at chemical potentials midway between those of the film's equilibria with its two neighbouring solids. In rev-vdW-DF2's tests of this slab with Cl, CO and an adatom, a finer k-mesh than the energies' moved an energy of adsorption by up to 0.03 eV (1.6%), and more held layers by 0.07 eV (4.1%), where the percentages are of those energies' mean size.", "method": "Plane-wave PAW DFT in our DFT code. rev-vdW-DF2 made the structures and vibrations, from starts that learned potentials proposed, and r²SCAN+rVV10, optB88-vdW and RPBE are single points on those structures. optB88-vdW is close kin to rev-vdW-DF2, so their agreement shows little. RPBE has no dispersion, so it binds large fragments too weakly, to the slab and to each other. A star marks what is adsorbed. Energies are electronic, with no zero-point energy unless they say so. PET-MAD ran with D3 dispersion. The slab is Ir48Si48, with its lowest 48 atoms held, in a cell of 1.57 nm² by 25 Å, with a dipole correction. Its k-mesh is 2×2 shifted for structures and 2×2 shifted for energies, which are extrapolated from a Gaussian smearing of 0.2 eV. Each energy had a search for lower electronic states. rev-vdW-DF2's also tested for a magnet, and the other methods have spin only where it found one. In a bond or a structure the slab's atoms are marked (s) and the layer's (l), and z is from the slab's highest atom under the layer alone. Atoms count as bonded within 1.22 times the sum of their covalent radii plus 0.1 Å, and hollows of different stacking aren't told apart. Wavenumbers are with the slab held still, so by the reduced mass the stretch of a bond to one of its atoms is too low, by up to about half where that atom is much the lighter. The layer is held still too, so the stretch of a heavy atom's bond to one of its light atoms can be several times too low. The layer's copies are spectators, and whatever the equation names is added to them. Every structure has that same count, which stay whole on the slab but are arranged anew, and its energy is taken against the layer alone, as its own search arranged it, which needn't be the lowest way. What is added can squeeze the spectators into the rest of a small cell, which can cost more than on a wide face at this coverage. Only a metal atom that is added, bare or in a complex, may bond to spectators, and not if one of its ligands is their like. Any other bond to one counts as another species, and so as another step. Whether such a layer would form, or last at a process's temperature, isn't tested here. Each reactant and product is at its lowest found, in a cell of its own with the whole layer. But IrCl(CO)3* was sought by landing the free molecule, so a lower form may lie behind a barrier. A path may pass through such a form, and the values still count from the given one.", "the_layer_alone_in_rev-vdW-DF2": {"copies_by_their_bonds": {"Cl to 1 Si": 8, "Cl to 2 Ir": 4}}, "search": "The learned potential PET-MAD began 18 scans and 40 guesses with the bonds half made, tried tops in 64 further arrangements of the spectators, and refined the lowest. DFT tried 2 of its lowest paths, and a lower one may exist. Moves between sites, of the spectators too, are taken to be faster than the step.", "known_errors": ["Against 15 barriers of small molecules on Ru, Rh, Ir and NiAl, derived from measurements (three are those of functionals that match molecular beams, one of them RPBE), the mean absolute error was 0.41 eV (46% of the mean size) in rev-vdW-DF2, 0.50 (55%) in r²SCAN+rVV10, 0.35 (39%) in optB88-vdW and 0.16 (18%) in RPBE. On average rev-vdW-DF2 put the 7 from the gas 0.56 eV (77%) too low, the 5 splittings on the surface 0.29 eV (31%) too low and the 3 recombinations 0.28 eV (22%) too high. In rev-vdW-DF2, 29 differences between them of over 0.2 eV (0.87 on average) were 58% off, and 86% had the right sign. So rev-vdW-DF2 missed our pass mark (0.2 eV and 25%, with differences under 50% off and 85% right in sign). RPBE met it. Trends between faces are barely tested. No measured case had a halogen, a precursor or a large ligand, or was on Mo or a silicide.", "In all 26 whole reactions that were checked against tabulated enthalpies (of metal halides, carbonyls and RuO₄), all four methods put the way from the gaseous precursor to the film too far uphill, by a mean 1.6 to 1.9 eV a molecule (47% to 57% of the mean size). Their spread doesn't show this error, and how it's shared among the steps is unknown.", "That check is of clean faces. Among spectators only two values were checked, water's binding among O on Ru and CO's barrier to burning among O on Rh (with 0.44 of a layer, against the measured 0.5), and the mean absolute error was 0.18 eV (20% of the mean size) in rev-vdW-DF2, 0.33 (37%) in r²SCAN+rVV10, 0.18 (21%) in optB88-vdW and 0.27 (30%) in RPBE. These are too few for a pass.", "A lower arrangement may exist. A fragment that is no step's reactant has seldom had such a start.", "Of 161 random states and tops on covered faces, a search twice as long from another seed found one lower by over 0.1 eV for 29 (18%), by 1.12 eV at most, and only a higher one for 25. It found one for 1 of the 2 that had none.", "In 14 random cases with no spin in the narrower cells, VASP's r²SCAN+rVV10 gave the saddles' heights over their two ends within 0.008 eV of this program's on average (1.0% of their mean size), and 0.04 eV at worst."], "outcome": "The top is a saddle that was converged on DFT's forces, with a negative curvature along its mode. DFT relaxations from its two sides gave the structures before and after it. Those could stop at 0.05 eV/Å, so either may be a shelf and no true minimum.", "top_above_the_reactants_eV": {"covered": {"rev-vdW-DF2": 0.44, "r²SCAN+rVV10": 0.35, "optB88-vdW": 0.52, "RPBE": 0.48, "range": "0.17 eV, 38% of their mean size (0.17 eV without RPBE)"}, "clean": {"rev-vdW-DF2": 0.05, "r²SCAN+rVV10": 0.02, "optB88-vdW": 0.06, "RPBE": 0.01}}, "top_above_the_free_molecule_eV": {"covered": {"rev-vdW-DF2": -0.28, "r²SCAN+rVV10": -0.65, "optB88-vdW": -0.09, "RPBE": 2.52, "range": "3.17 eV, 358% of their mean size (0.56 eV without RPBE)", "signs": "differ, but only by RPBE's"}, "clean": {"rev-vdW-DF2": -2.91, "r²SCAN+rVV10": -3.42, "optB88-vdW": -2.82, "RPBE": -1.56}}, "rise_of_the_top_from_the_clean_face_eV": {"rev-vdW-DF2": 2.64, "r²SCAN+rVV10": 2.76, "optB88-vdW": 2.73, "RPBE": 4.08, "range": "1.44 eV, 47% of their mean size (0.12 eV without RPBE)", "signs": "agree"}, "entrance": "PET-MAD pressed the molecule through the layer onto the slab and lifted it off in several ways, and DFT relaxed only the highest point of the lowest one or two, with the height of its centre held and springs that keep its bonds from stretching far, which can raise it. A point whose layer then moved by over 0.8 Å is passed over, so the easiest way in may be lower. It lay 3.6 Å from the slab, and at 0.57 eV against the free molecule in rev-vdW-DF2. It was still 1.3 Å above the layer there, so that energy probably comes from bending the molecule or rearranging the layer, which weren't told apart. It may be a real cost of getting ready to bind, or may be the search's. The layer moved by up to 0.3 Å in that relaxation, so a point further in may lie higher.", "rates": {"about": "By transition-state theory, at kT/h over the highest in free energy of the top and the two sides, with no tunnelling, diffusion or count of equivalent paths. Where two fragments meet, a constant is per site, and is to be multiplied by both coverages. The adsorbate's atoms vibrate harmonically on a rigid slab, with imaginary modes and those under 50 cm⁻¹ raised to that, which understates the entropy of what is loosely bound. They leave out the layer's own vibrations and the entropy of its arrangements. The products apart have no energy here, so no rise to them is counted.", "°C": [200, 300, 400], "forward": {"rev-vdW-DF2_zero_point_change_to_the_top_eV": 0.0, "rev-vdW-DF2_prefactor_over_the_top_at_300_°C_per_s": "2.4e+12", "log10_rate_constant_per_s": {"rev-vdW-DF2": [7.8, 8.6, 9.2], "r²SCAN+rVV10": [8.7, 9.4, 9.8], "optB88-vdW": [6.9, 7.8, 8.5], "RPBE": [7.3, 8.2, 8.8], "range": [1.8, 1.6, 1.3], "range_without_RPBE": [1.8, 1.6, 1.3]}}, "from_the_gas": {"about": "Of an ideal gas that is trapped at every collision, and then either leaves or takes this step, on 15 sites a nm². It assumes a free way to where the path begins, which may be a ready hole in the layer, so the real chance may be orders of magnitude lower.", "collisions_per_site_and_s_at_10_Pa": [4600.0, 4200.0, 3800.0], "log10_chance_per_collision_if_the_way_in_is_free": {"rev-vdW-DF2": [-4.0, -4.3, -4.6], "r²SCAN+rVV10": [-0.3, -1.0, -1.7], "optB88-vdW": [-6.0, -6.0, -6.0], "RPBE": [-33.8, -28.9, -25.5], "range": [33.5, 27.9, 23.8], "range_without_RPBE": [5.7, 5.0, 4.3]}}}, "in_rev-vdW-DF2": {"apart": {"IrCl(CO)3*": "Ir to 1 Ir and 1 Si; C to 1 Ir; Cl to 1 Si"}, "along_the_path": {"before": {"eV_against_the_top_on_the_structures_mesh": -0.2, "parting_Ir1–C4_Å": 2.04, "bonded": "Ir to 2 Ir and 2 Si; C to 1 Ir; Cl to 1 Si"}, "top": {"eV_against_the_top_on_the_structures_mesh": 0.0, "parting_Ir1–C4_Å": 2.54, "bonded": "Ir to 2 Ir and 2 Si; C to 1 Ir; Cl to 1 Si"}, "after": {"eV_against_the_top_on_the_structures_mesh": -0.26, "parting_Ir1–C4_Å": 3.19, "bonded": "Ir to 2 Ir and 2 Si; C to 2 Ir; Cl to 1 Si"}}, "at_the_top": {"bonds_to_the_slab_Å": {"Ir1–Si(s)": [2.28, 2.96], "Ir1–Ir(s)": [2.84, 2.88], "C4–Ir(s)": [1.9], "Cl8–Si(s)": [2.21]}, "own_bonds_Å": {"Ir1–C2": 1.89, "C2–O3": 1.15, "C4–O5": 1.16, "Ir1–C6": 1.88, "C6–O7": 1.15, "Ir1–Cl8": 2.57}, "bader_charge_e": -0.85, "bader_charges_e": {"Ir1": 0.04, "C2": 1.01, "O3": -1.07, "C4": 0.89, "O5": -1.08, "C6": 1.02, "O7": -1.06, "Cl8": -0.6}, "work_function_eV": {"the_layer_alone": 5.96, "with_it": 5.65}, "wavenumbers_cm-1": "91i 54 66 78 91 104 117 123 132 159 212 268 269 396 401 423 453 460 469 496 515 1934 2024 2059", "to_the_nearest_spectators_Å": ["O5–Cl(l) 2.93", "O7–Cl(l) 3.05", "Cl8–Cl(l) 3.07"], "structure_Å": "Ir1 0.00 0.00 1.64; C2 -1.35 -0.10 2.97; O3 -2.15 -0.28 3.78; C4 -1.40 2.04 1.07; O5 -1.83 2.54 2.03; C6 1.05 -1.28 2.55; O7 1.62 -1.93 3.30; Cl8 1.58 1.94 2.20; Ir(s) -0.78 1.55 -0.65; Ir(s) 1.31 -0.41 -0.85; Si(s) -1.00 -0.97 -0.16; Si(s) 1.62 1.84 0.00; Cl(l) -3.37 5.03 2.06; Cl(l) 3.74 -3.72 2.02; Cl(l) 4.44 2.01 1.09"}}, "notes": ["In RPBE the reactant lies above the free molecule at this structure, so barriers and rates from that state mean little there."], "doubts": ["Some of these results are doubtful; see the notes after them."], "notes_on_the_results": {"doubts": ["IrCl(CO)3* is 0.21 eV higher in rev-vdW-DF2 in the lowest pose found with no bond past the usual limit.", "In rev-vdW-DF2 1 of 4 starts of IrCl(CO)3* didn't stay as they were. The lowest of those became IrCl(CO)2* + CO*, 0.08 eV above the given state, which may be short-lived.", "On PET-MAD 6 of 56 starts of IrCl(CO)3* broke up, so it may split where it reaches the slab, as most of those starts put it in a ready hole in the layer. Its state is only the lowest that stayed whole.", "In rev-vdW-DF2 3 of 5 starts of IrCl(CO)3* on the clean face didn't stay as they were. The lowest of those became IrCl(CO)2* + CO*, 0.33 eV below the given state, which may be short-lived.", "On PET-MAD 38 of 112 starts of IrCl(CO)3* on the clean face broke up, so it may split as it lands. Its state is only the lowest that stayed whole."]}, "run_times": ["a search for a fragment's layers with the learned potential PET-MAD (120 atoms): 4,595 s on 16 vCPUs (AMD EPYC).", "anneals by molecular dynamics, and relaxations with a learned potential, and not DFT (108 atoms): 112 s on one shared H100.", "relaxations with a learned potential, and not DFT (108 atoms): 1 s on one shared H100.", "rev-vdW-DF2 relaxation of a slab in our DFT code, 5 runs (108 atoms): 113 to 258 s each on 16 vCPUs (AMD EPYC).", "rev-vdW-DF2 single point on a slab in our DFT code, with a search for lower electronic states, 4 runs (108 to 116 atoms): 77 to 425 s each on 16 vCPUs (AMD EPYC, Intel Xeon).", "a search for a fragment's poses with the learned potential PET-MAD (104 atoms): 1,069 s on 16 vCPUs (AMD EPYC).", "a search for a step's saddles with the learned potential PET-MAD, 2 runs (104 to 116 atoms): 1,167 to 2,413 s each on 16 vCPUs (AMD EPYC, Intel Xeon).", "a search for a fragment's poses among spectators with the learned potential PET-MAD (116 atoms): 937 s on 16 vCPUs (AMD EPYC).", "rev-vdW-DF2 search for a saddle and its ends in our DFT code, with the learned potential PET-MAD choosing the steps (116 atoms): 582 s on 16 vCPUs (AMD EPYC).", "r²SCAN+rVV10 single point on a slab in our DFT code, with a search for lower electronic states, 2 runs (108 to 116 atoms): 161 to 238 s each on 16 vCPUs (AMD EPYC, Intel Xeon).", "optB88-vdW single point on a slab in our DFT code, with a search for lower electronic states, 2 runs (108 to 116 atoms): 76 to 85 s each on 16 vCPUs (Intel Xeon).", "RPBE single point on a slab in our DFT code, with a search for lower electronic states, 2 runs (108 to 116 atoms): 28 to 29 s each on 16 vCPUs (AMD EPYC).", "rev-vdW-DF2 force constants of an adsorbate by finite differences in our DFT code, 2 runs (116 atoms): 662 to 1,080 s each on 16 vCPUs (AMD EPYC, Intel Xeon)."]}